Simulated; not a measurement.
{"formula": "HgCdTe2", "space_group": "P-4m2", "property": "point defect", "of": {"defect": "N on Te's site"}, "method": {"name": "r²SCAN+rVV10 supercell at one k-point, searched from several starting structures in PBEsol, corrected for its size, and set against HSE06's band edges", "program": "VASP 6.6.1, with our DFT code for the band edges and the permittivity, and pydefect 0.10.1 for the correction", "known_error": "Twenty-four acceptors' levels were 0.26 eV from measured ones on average, and mostly too deep; formation energies were 0.5 eV off for Schottky and Frenkel pairs, nearly all in halides, and a like calculation of neutral oxygen vacancies was 0.8 eV off."}, "notes": ["N₂ is taken as no richer than at 1000 K and 1 bar, and all else is at 0 K.", "Only the nearest neighbours are listed, so longer bonds may be left out.", "The remaining notes are on the crystal's structure and ground state.", "The ground state's two gaps alone don't show whether spin–orbit coupling has inverted the bands.", "With spin–orbit coupling a gap in r²SCAN+rVV10 is usually too narrow, unless the bands are inverted, so it needn't be nearer the real one than the gap without."], "caution": "Some of these results are doubtful; see the notes after them.", "values": {"host_band_gap_eV": 0.72, "stable_charges": [0, -1], "transition_levels": [{"charges": "0/-1", "above_valence_band_eV": 0.02, "below_conduction_band_eV": 0.7, "kind": "shallow acceptor"}], "formation_energy_with_fermi_level_at_valence_band_top_eV": {"+1": 4.47, "0": 4.16, "-1": 4.18}, "formation_energy_with_fermi_level_in_mid_gap_eV": 3.82, "growth_for_these_energies": {"favours_the_defect": "most", "chemical_potentials_from_elements_at_0_K_eV": {"N": -1.03, "Te": -0.32}, "in_equilibrium_with": ["the phases into which the crystal would decompose, in its place", "elemental Hg", "N₂ gas at 1000 K and 1 bar", "solid CdTe from the Materials Project"]}}, "structure": {"cell": {"a": 4.615, "c": 6.511}, "sites": [["Hg", "1a", 0, 0, 0], ["Cd", "1c", 0.5, 0.5, 0.5], ["Te", "2g", 0, 0.5, 0.2511]], "relaxed_in": "r²SCAN+rVV10", "starting_structure": "an ordered model of a disordered alloy, made by putting other elements into a structure from the Materials Project or the Crystallography Open Database and relaxing it with the learned potential PET-OMat"}, "ground_state": {"method": "r²SCAN+rVV10", "program": "our DFT code", "energy_above_hull_meV_per_atom": 5, "magnetic_order": "none"}, "notes_on_the_results": {"notes": ["Charges from +1 to −1 were calculated, in a supercell of 48 atoms whose images lie 12.2 Å apart. There, at one mean-value k-point, away from Γ, VASP relaxed eight defect structures with PBEsol, and then, with r²SCAN+rVV10, the best at each charge that the defect held. A relaxation stops, often at its first step in the second functional, once it is predicted to gain under 4 meV more in the first or 8 meV in the second, and that gain is counted. One that runs out of steps may have up to 50 meV left. The size correction (after Kumagai and Oba) uses a static permittivity of 15.3 to 17.5 by axis. Across a direct gap of only 0.34 eV that permittivity may be too large, and so the correction too small.", "Aligned by the mean electrostatic potential, HSE06's valence-band top lies 0.21 eV below r²SCAN+rVV10's, and its conduction-band bottom 0.22 eV above r²SCAN+rVV10's, whose gap is 0.29 eV with the supercell's settings. These values leave out spin–orbit coupling, which narrows the ground state's gap by 0.24 eV. Unless it is said below, a deep level stays put while those edges move, so its depth changes by that edge's shift.", "The level (0/−1) is shallow: no deeper state of its hole was found by a search that began in PBEsol, and a hydrogen-like model with a calculated band mass of 0.34 free-electron masses binds it by roughly 0.017 eV. No positive state was found to be stable in the gap (though the crossing (+1/−1) lies only 0.15 eV inside the valence band).", "At a charge of −1, it has 2 Cd at 2.21 Å and 2 Hg at 2.21 Å, where Te had 2 Cd at 2.82 Å and 2 Hg at 2.83 Å.", "At a charge of +1 it or the atoms near it can rearrange, but the best such structure that was found misses being stable by 0.31 eV where it comes nearest: it has 1 Te at 2.14 Å, 2 Cd at 2.25 Å and 1 Hg at 2.27 Å, where Te had 2 Cd at 2.82 Å and 2 Hg at 2.83 Å, and lies 1.4 Å off the site, and one Te atom has moved 1.2 Å towards the defect's site.", "These energies put the crystal 5 meV per atom above its competing phases of other formulas, which is within the functional's error, so it is taken as level with them, which narrows the chemical potentials' range or fixes them.", "Another form of this crystal is 1 meV per atom lower, so this one may be unstable to a distortion that this supercell can't hold.", "The remaining notes are on the crystal's structure and ground state.", "In r²SCAN+rVV10, a gap as narrow as this crystal's is often half the real one, or less."]}, "run_times": {"this_property": ["Our DFT code, r²SCAN single point, 2 runs (4 atoms): 6 s (64 k-points) and 9 s (256 k-points) on 4 vCPUs (AMD EPYC).", "Our DFT code, r²SCAN single point with band energies, 4 runs (4 atoms): from 7 s (150 k-points, bands at 3 k-points) to 12 s (150 k-points, bands at 90 k-points) on 4 vCPUs (AMD EPYC), summing to 34 s.", "Our DFT code, HSE06 single point (4 atoms, 108 k-points): 16 s on 16 vCPUs (AMD EPYC).", "Our DFT code, r²SCAN DFPT Γ-point phonons, permittivity and Born charges with their ground state (4 atoms, 256 k-points, 1,372-point k-mesh for the density and further k-points of its own for the field's response): 25 s on 16 vCPUs (AMD EPYC).", "pydefect, finite-size charge corrections, 7 runs: 2 to 3 s each on 4 vCPUs (AMD EPYC), summing to 15 s.", "Its runs, timed or not, include those on the perfect crystal, and any on an element, but not those behind its hull of competing phases."]}}